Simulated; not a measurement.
{"formula": "Cs2NaYSb2", "space_group": "Ibam", "property": "refractive index and optical absorption", "method": {"name": "r²SCAN+rVV10 by independent particles, moved to HSE06's gap, without excitons, local fields, phonons or spin–orbit coupling", "program": "dft", "known_error": "In our tests on 54 crystals with direct gaps over 1.2 eV, it missed the refractive index measured below the gap by 3% on average, while Abbe numbers were about a quarter too high, and absorption near the edge was often only half the measured."}, "notes": ["If p, d or f levels of Sb form a band edge, spin–orbit coupling mixes them, which can brighten a weak or forbidden transition, though not one that parity forbids, and can shrink the spread between polarisations.", "The onsets share the error of HSE06's gap. In our tests on 150 semiconductors to which it gave 1 to 4 eV, HSE06 missed the measured gap by 0.3 eV on average, and was up to about 1 eV too narrow in ionic ones.", "Coordinates of k are in the reciprocal axes of the conventional cell.", "The remaining notes are on the crystal's structure and ground state.", "The gap in r²SCAN+rVV10 is typically 20 to 30% too narrow, by our tests."], "caution": "Some of these results are doubtful; see the notes after them.", "values": {"refractive_index_at_long_wavelengths": 2.51, "electronic_permittivity": 6.3, "refractive_index_at_589_nm": 3.19, "refractive_index_at_589_nm_by_polarisation": {"along a": 2.94, "along b": 2.95, "along c": 3.64}, "birefringence_at_long_wavelengths": 0.153, "birefringence_at_589_nm": 0.694, "abbe_number": null, "onset_of_direct_absorption_at_1_per_μm_eV": 2.14, "onset_above_band_gap_eV": 0.39, "onset_of_direct_absorption_at_10_per_μm_eV": 2.26, "direct_absorption_at_589_nm_per_μm": 0.39, "efficiency_of_an_ideal_solar_cell_0.5_μm_thick_by_direct_absorption_percent": 18.4}, "structure": {"cell": {"a": 7.566, "b": 17.313, "c": 7.56}, "sites": [["Cs", "8j", 0.2158, 0.1799, 0], ["Na", "4a", 0, 0, 0.25], ["Y", "4b", 0.5, 0, 0.25], ["Sb", "8j", 0.2267, 0.4059, 0]], "relaxed_in": "r²SCAN+rVV10", "starting_structure": "a guess, made by putting other elements into another crystal's structure, and relaxing or resizing it with learned potentials"}, "ground_state": {"method": "r²SCAN+rVV10", "program": "dft", "energy_above_hull_meV_per_atom": 0, "magnetic_order": "none"}, "notes_on_the_results": {"notes": ["Every transition is moved up by 0.29 eV, which makes the least direct gap 1.81 eV, as in HSE06. The band gap in HSE06 is 1.75 eV, and without phonons nothing is absorbed between the two.", "The transition across r²SCAN+rVV10's least direct gap, at a point near k = (0.53, 0, 0), is weak: its Kane energy 2|p|²/m is 0.10 eV, as a mean over polarisations (0.00 along a, 0.30 along b and 0.00 along c). The first transition at that point whose mean Kane energy is 1 eV or more lies 0.48 eV higher.", "Direct absorption that is under 1 per μm, but can still matter in a thick piece, begins at the least direct gap of 1.81 eV.", "Some polarisation reaches 1 per μm at 1.86 eV, but from 1.95 to 2.12 eV none does, and only at 2.27 eV do they all. By axis, it is first reached at 2.27 eV along a, 1.86 eV along b and 2.13 eV along c. In between, the strongest absorption falls back to 0.90 per μm, at 2.10 eV.", "Up to 9 eV, the mean ε₂, smoothed by 0.1 eV, has a peak of 11 at 4.1 eV.", "Light of 589 nm lies above the direct gap, so the index there is the real part of a complex one, which we haven't tested and which can change fast with the wavelength. The mean index rises by 0.3295 from 656 to 486 nm, for an Abbe number of 6.7, which doesn't count, since the crystal absorbs at or near those wavelengths.", "Sunlight (AM1.5G) offers 21.0 mA/cm² above the band gap of 1.75 eV, of which a film 500 nm thick on a mirror, with no reflection at its front, absorbs 13.9 by direct transitions. With only the radiative loss of a perfect absorber with that gap, a film's efficiency would be 18.4%.", "A weaker band lies below the main absorption, and the onset at 1 per μm may be either's."]}, "run_times": {"this_property": ["HSE06 single point with band energies (12 atoms, 32 k-points, bands at 4 k-points): 14 s on 32 vCPUs (AMD EPYC).", "r²SCAN+rVV10 single point with independent-particle optics (12 atoms, 32 k-points, 161 bands, k·p interpolation between the k-points): 45 s on 4 vCPUs (AMD EPYC).", "r²SCAN+rVV10 single point with independent-particle optics (12 atoms, 32 k-points, 1 k-point for the optics, 37 empty bands): 24 s on 4 vCPUs (AMD EPYC).", "Together these used 12 vCPU-minutes."]}}